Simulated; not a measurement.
{"step": "(CH3)2NNH2* → N(CH3)2* + NH2*", "face": "Pt(111)", "about": "Part of a network of reactions for the thermal atomic layer deposition of Pt on itself. The slab was cut from the crystal at rev-vdW-DF2's lattice (a = 3.954 Å), and is 6.8 Å thick, with its lowest 50% of atoms held. In rev-vdW-DF2's tests of this slab with Cl, CO and an adatom, a finer k-mesh than the energies' moved an energy of adsorption by up to 0.02 eV (1.5%), a wider cell (where the site was the same) by 0.03 eV (1.7%), and more held layers by 0.04 eV (2.7%), where the percentages are of those energies' mean size.", "method": "Plane-wave PAW DFT in our DFT code. rev-vdW-DF2 made the structures and vibrations, from starts that learned potentials proposed, and r²SCAN+rVV10, optB88-vdW and RPBE are single points on those structures. optB88-vdW is close kin to rev-vdW-DF2, so their agreement shows little, and RPBE has no dispersion, so it binds large fragments too weakly. A star marks what is adsorbed. Each fragment is alone in its cell on a clean face, where a film that grows is crowded and rough. Energies are electronic, with no zero-point energy unless they say so. The slab is Pt76, with its lowest 38 atoms held, in a cell of 1.29 nm² by 25 Å, with a dipole correction. Its k-mesh is 2×2 shifted for structures and 3×3 shifted for energies, which are extrapolated from a Gaussian smearing of 0.2 eV. Each energy had a search for lower electronic states. rev-vdW-DF2's also tested for a magnet, and the other methods have spin only where it found one. Wavenumbers are with the slab held still, so by the reduced mass the stretch of a bond to one of its atoms is too low, by up to about half where that atom is much the lighter. Reactants and products are each at their lowest found, and apart, from runs that aren't among those timed here. Free molecules and solids were relaxed in rev-vdW-DF2 too, in cells and meshes of their own, and each method has one cutoff for them and the slab. Atoms count as bonded within 1.22 times the sum of their covalent radii plus 0.1 Å, and hollows of different stacking aren't told apart.", "search": "The learned potential PET-MAD began 18 scans and 40 guesses with the bonds half made, and refined the lowest, which it also tried at 24 other places. Another learned potential climbed from 32 copies of the lowest tops. DFT tried 1 of the lowest paths, and a lower one may exist. Moves between sites and conformers are taken to be faster than the step. One calculator jumped between all these structures, which is the likely cause of any warning on its trajectory's energy.", "known_errors": ["Against 15 barriers of small molecules on Ru, Rh, Ir and NiAl, derived from measurements (three are those of functionals that match molecular beams, one of them RPBE), the mean absolute error was 0.41 eV (46% of the mean size) in rev-vdW-DF2, 0.50 (55%) in r²SCAN+rVV10, 0.35 (39%) in optB88-vdW and 0.16 (18%) in RPBE. On average rev-vdW-DF2 put the 7 from the gas 0.56 eV (77%) too low, the 5 splittings on the surface 0.29 eV (31%) too low and the 3 recombinations 0.28 eV (22%) too high. In rev-vdW-DF2, 29 differences between them of over 0.2 eV (0.87 on average) were 58% off, and 86% had the right sign. So rev-vdW-DF2 missed our pass mark (0.2 eV and 25%, with differences under 50% off and 85% right in sign). RPBE met it. Trends between faces are barely tested. No measured case had a halogen, a precursor or a large ligand, or was on Mo or a silicide.", "A random 162 steps were searched again on PET-MAD alone, about three times as hard and from another seed. In rev-vdW-DF2 its top was over 0.1 eV lower (about 14% of a typical barrier) in 24, and that much higher in 11. Only 10 of the lower ones were converged saddles that lead to the products, and those were at most 0.5 eV lower.", "As a test of the program alone, VASP made r²SCAN+rVV10 single points on the same structures for 1099 steps of smaller fragments without spin. Its barriers differed from our DFT code's by a mean 0.004 eV (0.6% of their mean size), and by at most 0.03."], "outcome": "In DFT a rough band between a minimum of the reactants and one of the products showed no saddle above both, so the top is the highest minimum on it.", "top_above_the_reactants_eV": {"rev-vdW-DF2": 0.59, "r²SCAN+rVV10": 0.58, "optB88-vdW": 0.57, "RPBE": 0.77, "range": "0.20 eV, 32% of their mean size (0.02 eV without RPBE)"}, "top_above_the_free_molecule_eV": {"rev-vdW-DF2": -1.15, "r²SCAN+rVV10": -1.41, "optB88-vdW": -1.2, "RPBE": 0.16, "range": "1.57 eV, 160% of their mean size (0.26 eV without RPBE)", "signs": "differ, but only by RPBE's"}, "reaction_energy_eV": {"rev-vdW-DF2": -0.33, "r²SCAN+rVV10": -0.56, "optB88-vdW": -0.28, "RPBE": 0.02, "range": "0.58 eV, 195% of their mean size (0.28 eV without RPBE)", "signs": "too near zero to tell"}, "rates": {"about": "By transition-state theory, at kT/h over the highest in free energy of the top and the two sides, with no tunnelling, diffusion or count of equivalent paths. Where two fragments meet, a constant is per site, and is to be multiplied by both coverages. The adsorbate's atoms vibrate harmonically on a rigid slab, with imaginary modes and those under 50 cm⁻¹ raised to that, which understates the entropy of what is loosely bound.", "°C": [200, 300, 400], "forward": {"rev-vdW-DF2_zero_point_change_to_the_top_eV": -0.13, "rev-vdW-DF2_prefactor_over_the_top_at_300_°C_per_s": "7.9e+13", "log10_rate_constant_per_s": {"rev-vdW-DF2": [8.9, 9.9, 10.7], "r²SCAN+rVV10": [8.9, 10.0, 10.7], "optB88-vdW": [9.0, 10.1, 10.8], "RPBE": [6.9, 8.3, 9.3], "range": [2.1, 1.8, 1.5], "range_without_RPBE": [0.1, 0.2, 0.1]}}, "backward": {"rev-vdW-DF2_zero_point_change_to_the_top_eV": -0.07, "rev-vdW-DF2_prefactor_over_the_top_at_300_°C_per_s": "5.9e+14", "log10_rate_constant_per_s": {"rev-vdW-DF2": [5.6, 7.4, 8.6], "r²SCAN+rVV10": [3.2, 5.4, 6.9], "optB88-vdW": [6.4, 8.0, 9.1], "RPBE": [7.5, 8.9, 9.9], "range": [4.3, 3.5, 3.0], "range_without_RPBE": [3.2, 2.6, 2.2]}}, "from_the_gas": {"about": "Of an ideal gas that is trapped at every collision, and then either leaves or takes this step, on 15 sites a nm².", "collisions_per_site_and_s_at_10_Pa": [10000.0, 9500.0, 8700.0], "log10_chance_per_collision": {"rev-vdW-DF2": [0.0, 0.0, 0.0], "r²SCAN+rVV10": [0.0, 0.0, 0.0], "optB88-vdW": [0.0, 0.0, 0.0], "RPBE": [-4.7, -4.2, -3.9], "range": [4.7, 4.2, 3.9], "range_without_RPBE": [0.0, 0.0, 0.0]}}}, "in_rev-vdW-DF2": {"apart": {"(CH3)2NNH2*": "N to 1 Pt", "N(CH3)2*": "N to 2 Pt", "NH2*": "N to 2 Pt"}, "along_the_path": {"before": {"eV_against_the_top_on_the_structures_mesh": -0.47, "parting_N5–N10_Å": 1.49, "bonded": "N to 1 Pt (×2)"}, "top": {"eV_against_the_top_on_the_structures_mesh": 0.0, "parting_N5–N10_Å": 2.51, "bonded": "N to 1 Pt (×2)"}, "after": {"eV_against_the_top_on_the_structures_mesh": 0.0, "parting_N5–N10_Å": 2.51, "bonded": "N to 1 Pt (×2)"}}, "at_the_top": {"bonds_to_the_slab_Å": {"N5–Pt(s)": [1.97], "N10–Pt(s)": [1.98]}, "own_bonds_Å": {"C1–N5": 1.45, "N5–C6": 1.45}, "bader_charge_e": -0.05, "bader_charges_e": {"C1": 0.33, "N5": -0.8, "C6": 0.33, "N10": -0.85}, "work_function_eV": {"clean": 5.95, "with_it": 4.82}, "d_band_centre_of_the_bonded_atoms_when_clean_eV": -2.18, "largest_move_of_a_slab_atom_Å": 0.17, "wavenumbers_cm-1": "57i 65 104 111 164 197 220 262 278 283 299 500 541 636 822 890 1001 1033 1055 1160 1177 1360 1374 1384 1394 1398 1413 1446 2839 2844 2885 2896 2970 2977 3327 3445", "structure_Å": "C1 0.00 0.00 2.84; H2 -0.87 -0.53 2.42; H3 0.88 -0.67 2.74; H4 -0.17 0.21 3.91; N5 0.22 1.23 2.12; C6 0.89 2.28 2.86; H7 0.60 2.24 3.93; H8 0.63 3.27 2.44; H9 1.99 2.18 2.78; N10 -2.10 2.19 2.07; H11 -2.79 1.56 2.50; H12 -2.09 3.09 2.56; Pt(s) 0.41 1.20 0.16; Pt(s) -2.24 2.34 0.10"}}, "notes": ["No barrier was sought between the gas and its adsorbed state."], "run_times": ["a search for a fragment's poses with the learned potential PET-MAD (88 atoms): 384 s on 16 vCPUs (Intel Xeon).", "a search for a step's saddles with the learned potential PET-MAD (88 atoms): 1,790 s on 16 vCPUs (AMD EPYC).", "rev-vdW-DF2 search for a saddle and its ends in our DFT code, with the learned potential PET-MAD choosing the steps (88 atoms): 4,672 s on 16 vCPUs (Intel Xeon).", "rev-vdW-DF2 relaxation of a slab in our DFT code (76 atoms): 85 s on 16 vCPUs (Intel Xeon).", "rev-vdW-DF2 single point on a slab in our DFT code, with a search for lower electronic states, 3 runs (76 to 88 atoms): 26 to 2,063 s each on 16 vCPUs (AMD EPYC, Intel Xeon).", "r²SCAN+rVV10 single point on a slab in our DFT code, with a search for lower electronic states, 2 runs (76 to 88 atoms): 201 to 374 s each on 16 vCPUs (AMD EPYC).", "optB88-vdW single point on a slab in our DFT code, with a search for lower electronic states, 2 runs (76 to 88 atoms): 101 to 106 s each on 16 vCPUs (AMD EPYC).", "RPBE single point on a slab in our DFT code, with a search for lower electronic states, 2 runs (76 to 88 atoms): 88 to 129 s each on 16 vCPUs (Intel Xeon).", "searches for saddles and their ends with a learned potential, and not DFT (88 atoms): 22 s on one shared H100.", "rev-vdW-DF2 force constants of an adsorbate by finite differences in our DFT code, 2 runs (88 atoms): 816 to 1,029 s each on 16 vCPUs (AMD EPYC)."]}